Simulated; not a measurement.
{"property": "how strain changes a hop's barrier", "host": "fluorite-type CaF2", "formula": "CaF2", "defect": "an interstitial Br", "symbol": "Br_i", "method": "Plane-wave PAW DFT, in a supercell of 120 sites with one k-point away from Γ, Gaussian smearing of 0.01 eV and no symmetry, at 0 K and without vibrations, dispersion or spin–orbit coupling. The starts are the lowest form and the highest saddle of the lowest path for long-range travel that a search with elastic bands had found in r²SCAN, without strain and with an older build. r²SCAN relaxed the atoms to 0.005 eV/Å without strain, and to 0.01 at each strain of the series. The saddle, to twice those forces, came from a minimum-mode search that tested its curvature and order once but not its ends, and was mostly followed by relaxations across that mode and our own Newton steps along it. HSE06 and PBEsol each moved the atoms again, without strain. Each method has its own lattice and elastic constants, and its cutoff's middle is 570 eV in r²SCAN, 510 eV in HSE06 and 510 eV in PBEsol. Each relaxed cell was searched for lower electronic states. A strained one starts from the unstrained structure and magnetic order, so another form may come lower under strain. Dipoles come from the stress less the perfect supercell's, averaged over the defect's own symmetry. Charged formation energies have Kumagai and Oba's correction, with r²SCAN's static permittivity and its slope in the strain. Their dipoles take the band edge's own slope, in place of the program's estimated offset. A barrier is a plain difference of energies.", "known_error": "This kind missed its check against measurements. The main methods missed five measured migration volumes, all small, by 93% of their mean size on average. Only one was in a host with a gap, germanium, where r²SCAN has the right sign but over twice the size. No saddle's anisotropy was checked. A migration volume can depend on the supercell's size, mostly in oxides and Ge. In r²SCAN a larger supercell changed 13 of 77 migration volumes by over 10% and 0.5 Å³, with a median of 19% among those. Ten of them were among the 32 in oxides, and two among the five in Ge.", "definitions": "Strain and stress are positive in tension. The conventional cell's a lies along x and its b in the plane of x and y, and tensors are listed as xx, yy, zz, yz, xz and xy. The elastic dipole is minus the formation energy's slope in the strain, with the atoms' chemical potentials fixed. The relaxation volume is that energy's slope in the pressure, where 1 Å³ is 6.24 meV/GPa. It's the crystal's change of volume at a fixed number of sites. An atom's listed neighbours are only its nearest, and may leave out bonds that are over about a tenth longer. A charged defect's values depend on where its electrons go, and have the Fermi level tied to the valence band's top unless they name the conduction band. Where a strain splits either edge, dipoles and slopes take its mean. The barrier is the saddle's energy over the lowest form's, which needn't lie beside it, and leaves out the defect's formation. The migration dipole is the saddle's less the mean over the lowest form's orientations, and a positive migration volume means that pressure raises the barrier. Under biaxial strain the crystal is a film on the named plane with a free face, and under uniaxial stress a bar along the named direction with free sides, both by linear elasticity. Slopes are for the printed orientation under each equivalent plane or direction. The series takes at each sign the one that lowers the energy most, as if the defect could turn, and does so for the form and the saddle separately, so it gives the easiest copy of this hop, which needn't be enough for long-range travel. The barrier's slopes hold only while a strain splits the lowest form's orientations by less than kT.", "notes": ["This charge needn't be the stable one at a given Fermi level."], "host_crystal": {"space_group": "Fm-3m", "a_b_c_Å": {"r²SCAN": [5.438, 5.438, 5.438], "HSE06": [5.468, 5.468, 5.468], "PBEsol": [5.42, 5.42, 5.42]}, "volume_per_atom_Å3": {"r²SCAN": 13.4, "HSE06": 13.62, "PBEsol": 13.27}, "bulk_modulus_GPa": {"r²SCAN": 89, "HSE06": 83, "PBEsol": 86}, "elastic_constants_in_r²SCAN_GPa": {"C11": 172, "C12": 48, "C44": 35}, "band_gap_eV": {"r²SCAN": 8.03, "HSE06": 9.34, "PBEsol": 7.24}, "gap_under_pressure_meV_per_GPa": {"r²SCAN": 67.1, "HSE06": 76.0, "PBEsol": 67.5}}, "lowest_form": {"charge": 1, "net_spin_μB": 0, "structure_in_r²SCAN": {"point_group_within_0.1_Å": "2/m", "in_words": "One Br lies between the sites, with 2 F at 1.90 Å and 2 Ca at 2.61 Å. The host's other largest moves are Ca by 0.69 Å, Ca by 0.69 Å, F by 0.55 Å and F by 0.54 Å.", "nearest_atoms_Å": ["Br 0.00 0.00 0.00", "F -0.05 1.90 -0.05", "F 0.05 -1.90 0.05", "Ca 1.84 0.00 1.85", "Ca -1.84 0.00 -1.85"]}, "Bader_charges_and_volumes_in_r²SCAN": "Br +0.50 e and 20.5 Å³; the perfect host's Ca +1.69 e and 11.3 Å³; the perfect host's F -0.85 e and 14.4 Å³", "elastic_dipole_eV": {"r²SCAN": [17.1, 22.3, 17.1, 0.3, 7.3, 0.3], "HSE06": [16.5, 21.3, 16.5, 0.0, 7.4, 0.0], "PBEsol": [16.5, 21.4, 16.5, 0.2, 6.8, 0.2]}, "relaxation_volume_Å3": {"r²SCAN": 33.7, "HSE06": 34.8, "PBEsol": 33.6}, "relaxation_volume_with_the_Fermi_level_at_the_conduction_band_Å3": {"r²SCAN": 44.5, "HSE06": 47.0, "PBEsol": 44.4}}, "saddle": {"charge": 1, "net_spin_μB": 0, "structure_in_r²SCAN": {"point_group_within_0.1_Å": "1", "in_words": "One Br has 1 F at 1.79 Å, and lies 0.37 Å from a site of F, which in the perfect crystal has 4 neighbours at a mean 2.35 Å. One F lies between the sites, with 1 Br at 1.79 Å. The host's other largest moves are Ca by 0.51 Å, Ca by 0.49 Å, F by 0.37 Å and Ca by 0.36 Å.", "nearest_atoms_Å": ["F 0.55 -0.54 -0.46", "Br -0.55 0.54 0.46", "F -0.51 0.92 -2.18", "Ca 0.95 2.34 -0.87", "Ca -2.38 -1.03 -0.74", "Ca 0.90 -0.85 2.38"]}, "Bader_charges_and_volumes_in_r²SCAN": "Br +0.43 e and 20.7 Å³; F -0.50 e and 9.9 Å³", "elastic_dipole_eV": {"r²SCAN": [16.2, 16.4, 16.9, -1.1, 0.3, 2.9], "HSE06": [16.6, 16.6, 16.9, -1.5, 1.2, 2.3], "PBEsol": [15.5, 15.6, 16.4, -1.0, 0.0, 3.0]}, "relaxation_volume_Å3": {"r²SCAN": 29.6, "HSE06": 32.1, "PBEsol": 29.3}, "relaxation_volume_with_the_Fermi_level_at_the_conduction_band_Å3": {"r²SCAN": 40.3, "HSE06": 44.3, "PBEsol": 40.2}}, "hop": {"largest_moves_between_its_ends": "Br by (1.4, 0.0, 1.4) Å", "barrier_eV": {"r²SCAN": 1.08, "HSE06": 1.17, "PBEsol": 1.1}, "migration_dipole_eV": {"r²SCAN": [-2.6, -2.5, -1.9, -1.1, 0.3, 2.9], "HSE06": [-1.5, -1.5, -1.2, -1.5, 1.2, 2.3], "PBEsol": [-2.6, -2.6, -1.7, -1.0, 0.0, 3.0]}, "migration_volume_Å3": {"r²SCAN": -4.1, "HSE06": -2.7, "PBEsol": -4.3}, "slopes_of_the_barrier": {"meV_per_%_of_biaxial_strain": {"(0 0 1)": {"r²SCAN": 40, "HSE06": 24, "PBEsol": 42}, "(0 1 0)": {"r²SCAN": 31, "HSE06": 20, "PBEsol": 29}, "(1 0 0)": {"r²SCAN": 29, "HSE06": 19, "PBEsol": 29}}, "meV_per_%_of_strain_under_uniaxial_stress": {"[1 1 0]": {"r²SCAN": -33, "HSE06": -27, "PBEsol": -34}, "[1 -1 0]": {"r²SCAN": 54, "HSE06": 40, "PBEsol": 56}, "[1 0 -1]": {"r²SCAN": 12, "HSE06": 24, "PBEsol": 7}, "[0 1 1]": {"r²SCAN": 24, "HSE06": 27, "PBEsol": 22}, "[1 0 1]": {"r²SCAN": 4, "HSE06": -13, "PBEsol": 8}, "[0 1 -1]": {"r²SCAN": -9, "HSE06": -17, "PBEsol": -7}}}, "classical_rates_with_an_assumed_prefactor_of_1e13_per_s": {"at_400_°C": {"log10_of_hops_per_s": {"r²SCAN": 4.9, "HSE06": 4.2, "PBEsol": 4.8}, "factor_at_1_GPa_of_pressure": {"r²SCAN": 1.6, "HSE06": 1.3, "PBEsol": 1.6}, "range_of_the_methods_in_decades": 0.7}}}, "agreement_of_the_methods": "Each of the defect's volumes and slopes has 3 methods. Of the 14 that aren't close to zero, they differ on the sign of 1 (the uniaxial slope for the barrier on [1 0 1]), and their range is a median 31% of the largest size. With r²SCAN in a supercell of 240 sites with its own shape and k-point, the migration volume is -3.7 Å³ against -4.1, which differs by 3% of the host's volume per atom. Its dipole's components change by up to 0.3 eV and its principal values by 0.3, of at most 5.7. The barrier there is 1.09 eV against 1.08, a change of 1%.", "series_in_r²SCAN": {"hydrostatic_pressure": {"volume_change_%": [-1.5, 0.0, 1.5], "pressure_GPa": [1.39, 0.0, -1.29], "lowest_form": {"mean_distance_from_Br_to_its_2_nearest_F_Å": [1.896, 1.9, 1.905]}, "saddle": {"mean_distance_from_Br_to_its_1_nearest_F_Å": [1.792, 1.791, 1.79]}, "barrier_eV": [1.039, 1.077, 1.109]}, "biaxial_strain_on_(0 0 1)_unless_another_is_named": {"strain_%": [-2.0, -1.0, 0.0, 1.0, 2.0], "stress_GPa": [-4.1, -1.99, 0.0, 1.87, 3.64], "volume_change_per_unit_strain": 1.44, "lowest_form": {"plane": ["(0 1 0)", "(0 1 0)", null, "(0 0 1)", "(0 0 1)"], "mean_distance_from_Br_to_its_2_nearest_F_Å": [1.896, 1.898, 1.9, 1.907, 1.914]}, "saddle": {"plane": ["(0 0 1)", "(0 0 1)", null, "(1 0 0)", "(1 0 0)"], "mean_distance_from_Br_to_its_1_nearest_F_Å": [1.795, 1.792, 1.791, 1.791, 1.791]}, "barrier_eV": [1.09, 1.088, 1.077, 1.13, 1.17]}, "uniaxial_stress_along_[1 1 0]_unless_another_is_named": {"strain_%": [-1.0, 0.0, 1.0], "stress_GPa": [-1.04, 0.0, 1.02], "volume_change_per_unit_strain": 0.38, "lowest_form": {"direction": ["[1 0 -1]", null, "[1 0 1]"], "mean_distance_from_Br_to_its_2_nearest_F_Å": [1.899, 1.9, 1.901]}, "saddle": {"direction": ["[1 -1 0]", null, "[1 1 0]"], "mean_distance_from_Br_to_its_1_nearest_F_Å": [1.791, 1.791, 1.791]}, "barrier_eV": [1.137, 1.077, 1.128]}}, "run_times": ["r²SCAN relaxation and search for lower states of the perfect supercell, in the DFT code (120 atoms): 142 s on 8 vCPUs (AMD EPYC).", "r²SCAN relaxation and search for lower states, in the DFT code (121 atoms): 170 s on 8 vCPUs (AMD EPYC 9755).", "r²SCAN relaxations and searches for lower states under strain of the perfect supercell, in the DFT code, 8 runs (120 atoms): 189 to 493 s each on 8 vCPUs (AMD EPYC, Intel Xeon).", "r²SCAN relaxations and searches for lower states under strain, in the DFT code (121 atoms): 1,136 s on 8 vCPUs (AMD EPYC 9755).", "r²SCAN saddle search and search for lower states, in the DFT code (121 atoms): 999 s on 8 vCPUs (AMD EPYC 9755).", "r²SCAN saddle searches and searches for lower states under strain, in the DFT code (121 atoms): 1,797 s on 8 vCPUs (AMD EPYC 9755).", "HSE06 relaxation and search for lower states of the perfect supercell, in the DFT code (120 atoms): 22 s on one H200.", "HSE06 relaxation and search for lower states, in the DFT code (121 atoms): 26 s on one H100.", "HSE06 saddle search and search for lower states, in the DFT code (121 atoms): 37 s on one H100.", "PBEsol relaxation and search for lower states of the perfect supercell, in the DFT code (120 atoms): 75 s on 8 vCPUs (AMD EPYC).", "PBEsol relaxation and search for lower states, in the DFT code (121 atoms): 111 s on 8 vCPUs (AMD EPYC 9755).", "PBEsol saddle search and search for lower states, in the DFT code (121 atoms): 120 s on 8 vCPUs (AMD EPYC 9755).", "r²SCAN relaxation and search for lower states of the perfect supercell, in the DFT code (240 atoms): 1,092 s on 16 vCPUs (Intel Xeon).", "r²SCAN relaxation and search for lower states, in the DFT code (241 atoms): 489 s on 16 vCPUs (AMD EPYC 9755).", "r²SCAN saddle search and search for lower states, in the DFT code (241 atoms): 350 s on 16 vCPUs (Intel Xeon 6975P-C)."]}